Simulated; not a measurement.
{"formula": "RbMnRu2O8", "space_group": "P-1", "property": "refractive index and optical absorption", "method": {"name": "r²SCAN by independent particles, moved to HSE06's gap, without excitons, local fields, phonons or spin–orbit coupling", "program": "dft", "known_error": "We have no test on magnets, and in our tests on 54 other crystals with direct gaps over 1.2 eV, it missed the refractive index measured below the gap by 3% on average."}, "notes": ["The onsets share the error of HSE06's gap. In our tests on 44 magnetic insulators of 3d metals, HSE06 missed the measured gap, mostly an edge of absorption, by 0.7 eV on average, and was usually too wide.", "The remaining notes are on the crystal's structure and ground state.", "r²SCAN can choose the wrong magnetic order, or give one to a crystal that really has none."], "caution": "Some of these results are doubtful; see the notes after them.", "values": {"refractive_index_at_long_wavelengths": 2.54, "electronic_permittivity": 6.47, "refractive_index_at_589_nm": 3.86, "refractive_index_at_589_nm_by_polarisation": {"at 48° from c": 2.82, "at 32° from b": 3.45, "at 45° from a": 5.07}, "birefringence_at_long_wavelengths": 0.499, "birefringence_at_589_nm": 2.252, "abbe_number": null, "onset_of_direct_absorption_at_1_per_μm_eV": 1.9, "onset_above_band_gap_eV": 0.09, "onset_of_direct_absorption_at_10_per_μm_eV": 1.99, "direct_absorption_at_589_nm_per_μm": 30, "efficiency_of_an_ideal_solar_cell_0.5_μm_thick_by_direct_absorption_percent": 23.9}, "structure": {"cell": {"a": 4.953, "b": 5.041, "c": 8.169, "alpha": 82.17, "beta": 83.25, "gamma": 70.14}, "sites": [["Rb", "1a", 0, 0, 0], ["Mn", "1b", 0, 0, 0.5], ["Ru", "2i", 0.396, 0.3921, 0.297], ["O", "2i", 0.2253, 0.7706, 0.6806], ["O", "2i", 0.2291, 0.2361, 0.4733], ["O", "2i", 0.2717, 0.7579, 0.3228], ["O", "2i", 0.308, 0.3373, 0.1095]], "relaxed_in": "r²SCAN", "starting_structure": "a calculated one from the Alexandria database"}, "ground_state": {"method": "r²SCAN", "program": "dft", "energy_above_hull_meV_per_atom": 147, "magnetic_order": "antiferromagnetic"}, "notes_on_the_results": {"notes": ["Every transition is moved up by 1.36 eV, which makes the least direct gap 1.86 eV, as in HSE06. The band gap in HSE06 is 1.81 eV, and without phonons nothing is absorbed between the two.", "The transition across r²SCAN's least direct gap is forbidden or nearly so: its Kane energy 2|p|²/m is under 0.01 eV. No transition at that point up to 3.0 eV higher has a mean Kane energy of 1 eV.", "Some polarisation reaches 1 per μm at 1.88 eV, and at 2.07 eV all of them do, a spread of 0.20 eV. The first polarisation lies at 16° from b and the last at 39° from c, 84° apart.", "Up to 9 eV, the mean ε₂, smoothed by 0.1 eV, has peaks of 8.9 at 2.2 eV, 4.7 at 5.2 eV and 5.5 at 6.1 eV.", "Light of 589 nm lies above the direct gap, so the index there is the real part of a complex one, which we haven't tested and which can change fast with the wavelength. The mean index doesn't rise from 656 nm to 486, where it is 3.46 and 2.09, so it has no Abbe number.", "Sunlight (AM1.5G) offers 19.3 mA/cm² above the band gap of 1.81 eV, of which a film 500 nm thick on a mirror, with no reflection at its front, absorbs 17.1. With only the radiative loss of a perfect absorber with that gap, a film's efficiency would be 23.9%. That is as uncertain as the absorption near the edge.", "The shift exceeds the gap that it corrects, so the strength of the absorption near the edge is uncertain. Where that absorption is strong, the index is uncertain too, even at long wavelengths. In a magnet one shift for all transitions is crude, and those within an ion's own shell, which colour many such crystals, are missing.", "HSE06 can hold up moments and open a false gap in a compound of a 4d or 5d metal that is really a metal, as many ruthenates and molybdates are.", "The remaining notes are on the crystal's structure and ground state.", "The crystal's relaxation began in space group C2/m with 12 atoms in the primitive cell, and didn't keep that symmetry.", "Without a U, the gap in r²SCAN of a compound with moments on an open d shell can be several times too narrow.", "The ground state leaves out spin–orbit coupling, which is strong on Ru, and can change or remove the moments, and with them the order and any gap."]}, "run_times": {"this_property": ["HSE06 single point with band energies (24 atoms, 20 k-points, bands at 7 k-points, spin-polarised): 35 s on 16 vCPUs (AMD EPYC).", "r²SCAN single point with independent-particle optics (24 atoms, 108 k-points, 212 bands, k·p interpolation between the k-points, spin-polarised): 3.0 min on 16 vCPUs (Intel Xeon).", "r²SCAN single point with independent-particle optics (24 atoms, 108 k-points, 1 k-point for the optics, 62 empty bands, spin-polarised): 30 s on 16 vCPUs (AMD EPYC).", "Together these used 65 vCPU-minutes."]}}